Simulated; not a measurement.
{"material": "amorphous SiO₂/largely crystalline HfO₂ with an oxide layer of 75% Lu and 25% Zr", "family": "dipole layers between amorphous silica and largely crystalline hafnia", "design": {"dopant": "Lu", "codopant": "Zr", "share": 25}, "added_cations_1e14_per_cm2": {"Lu": 5.44, "Zr": 1.81}, "method": "Learned potentials made this structure. NEP89 quenched the two films, and PET-MAD relaxed them, and then, with every mass set to 25 u, melted the middle of the stack at 5000 K, held it at 3200 K for 4.5 ps, cooled it to 1400 K in 9 ps and then to 100 K, and relaxed it. r²SCAN at 500 eV (PAW, Γ point, dipole correction) then relaxed it for up to 12 steps, towards 0.12 eV/Å. Atoms tagged 0 stayed where the potentials put them, and those tagged 2 moved as one body. The undoped stacks' and crystalline oxides' values were calculated beforehand in the DFT code, with the same PAW files. A threshold shift is the vacuum step of a blank, which is the same stack with a layer of HfO₂, less this stack's.", "check_against_measurements": "This method missed its check: for six elements, differences between mean shifts were 0.32 V off, where 0.25 was allowed and predicting no change gives 0.44. That supports a large change's direction, and not its size. The other quantities are unchecked. No measured shift was compared for Lu. No measured shift was compared for Zr.", "limits": "There is no silicon channel, gate metal or fixed charge, and the layer was put at the interface by hand. The potentials have no explicit long-range electrostatics. PET-MAD's energies favour large dipoles more than r²SCAN's do, so it probably exaggerates differences between layers. The slab's free faces can set its gap. The melt's height is fixed by an assumed volume for each oxide, which the added thickness mostly repeats.", "note": "This is one small glass. Its step scatters from glass to glass by 0.6 to 1.2 V, depending on the layer, so only the mean of many is a prediction. A state's shares are as the DFT code divides it among the atoms, and another division would give other shares.", "zero_of_the_shifts": "The blank only adds HfO₂ to HfO₂, which should shift nothing, yet its vacuum step lies 0.26 ± 0.05 V from that of the stack with no layer, for an unknown cause. So the zero of these shifts is unsure by about that much, and those from the blank were mostly more negative than the measured ones. This layer's mean shift is negative from the blank and positive from the stack with no layer, so the calculation doesn't show which way it moves a threshold.", "threshold_shift_of_all_cells_V": {"mean": -0.255, "standard_error": 0.071, "cells": 127, "mean_from_the_stack_with_no_layer": 0.009}, "r2SCAN": {"vacuum_step_hafnia_less_silica_eV": -0.719, "slab_gap_eV": 4.031, "highest_filled_state_shares": {"O": 0.93, "Si": 0.02, "Hf": 0.02, "Lu": 0.03, "Zr": 0.0}, "lowest_empty_state_shares": {"O": 0.55, "Si": 0.24, "Hf": 0.04, "Lu": 0.03, "Zr": 0.13}, "threshold_shift_V": -0.077, "largest_force_left_eV_per_angstrom": 0.073, "dopants": {"Lu": {"effective_coordination_number": 5.31, "oxygen_bond_angstrom": 2.207, "share_of_its_oxygens_on_Si": 0.6, "share_of_its_oxygens_on_Hf": 0.5}, "Zr": {"effective_coordination_number": 5.99, "oxygen_bond_angstrom": 2.14, "share_of_its_oxygens_on_Si": 0.42, "share_of_its_oxygens_on_Hf": 0.58}}, "Si_O_Si_bridges": 38, "oxygens_on_one_Si": 19, "O_O_bonds": 0}, "structure_from_the_learned_potentials": {"cell_angstrom": [10.5, 10.5, 29.0], "elements": "O Si O O Si O O O Si O O O Si Si O O Si O O Si Si Si O O O O O O O Si Si O O Si O Si Si O Si O O O O O O O Si O O Si O Si O Si O Si O O O Si O O O Si O O Si Si O O O O O O Hf O O Hf O Hf O Hf O O Hf O O O O O O Hf O O Hf Hf O O Hf O Hf O O O O O O Hf Hf Hf O Hf O Hf Hf O Hf O O O O Hf O O O Hf Hf O O Hf O O O Hf O O Hf O O O Hf O O O O O O Lu O O Lu O Zr Lu O Zr Lu O O O Lu O Lu O O", "tags": "111010011110011110000000011011011100110100001000111110100110100100001011222122221211212122112121111122112111112221121122112212211222121112221221111111111111111111111", "positions_angstrom": [[1.16, 9.961, 11.2], [0.503, 6.711, 14.718], [6.0, 6.166, 9.174], [5.727, 4.44, 7.392], [2.757, 4.4, 15.099], [9.86, 3.636, 5.992], [4.069, 10.345, 7.731], [5.459, 7.853, 12.77], [0.779, 0.896, 11.796], [6.83, 3.774, 9.697], [3.879, 8.174, 16.125], [3.89, 1.062, 5.388], [5.192, 7.603, 6.176], [5.881, 1.137, 11.042], [0.869, 5.966, 10.602], [3.182, 5.91, 9.339], [1.685, 6.622, 9.416], [2.062, 2.992, 5.741], [9.553, 6.292, 6.15], [6.739, 4.906, 8.55], [4.602, 10.347, 6.186], [10.162, 10.208, 6.618], [0.714, 2.523, 7.928], [4.682, 3.587, 5.304], [3.867, 2.398, 7.647], [10.055, 6.403, 13.47], [7.738, 1.615, 14.212], [0.279, 1.008, 5.821], [8.839, 2.195, 9.069], [8.74, 8.881, 9.306], [3.622, 2.554, 6.027], [2.076, 8.272, 9.548], [4.854, 1.836, 11.987], [5.007, 8.707, 11.523], [6.201, 0.14, 6.353], [4.479, 6.776, 9.02], [2.524, 9.611, 10.421], [0.394, 1.704, 10.439], [4.22, 1.172, 8.673], [3.043, 0.549, 9.724], [7.399, 4.626, 5.416], [4.439, 8.884, 5.478], [8.222, 4.952, 7.863], [5.248, 6.187, 5.382], [5.583, 1.348, 9.454], [1.017, 6.368, 7.858], [5.783, 4.693, 5.8], [9.318, 7.638, 8.486], [9.733, 2.207, 15.986], [8.656, 2.91, 14.906], [4.773, 7.996, 10.08], [6.452, 0.959, 15.044], [10.111, 0.616, 12.916], [8.778, 4.847, 6.317], [6.101, 10.006, 11.345], [7.301, 9.563, 6.856], [8.658, 9.953, 6.077], [5.604, 5.383, 17.769], [3.545, 9.401, 11.678], [10.303, 7.266, 7.242], [7.44, 1.677, 11.218], [10.142, 0.188, 8.172], [4.367, 7.405, 7.547], [8.087, 2.958, 10.318], [7.586, 9.566, 8.458], [0.325, 8.695, 6.588], [10.347, 1.604, 8.94], [0.586, 2.57, 6.313], [8.989, 3.931, 11.155], [6.732, 8.081, 6.453], [8.877, 9.163, 10.803], [1.688, 5.501, 14.614], [8.762, 9.514, 21.682], [5.263, 6.791, 21.881], [1.763, 8.265, 23.266], [2.528, 0.366, 14.899], [3.504, 1.869, 23.69], [0.009, 0.429, 22.16], [5.256, 4.262, 21.684], [0.009, 5.678, 22.167], [3.65, 8.159, 19.369], [5.265, 8.264, 23.271], [3.55, 2.89, 19.807], [3.563, 5.404, 19.892], [7.01, 0.427, 22.168], [6.889, 7.603, 16.381], [7.008, 1.867, 23.695], [6.848, 2.857, 19.785], [0.013, 9.56, 23.634], [1.76, 6.79, 21.879], [8.787, 0.035, 18.076], [0.018, 6.613, 18.243], [1.759, 1.541, 21.874], [1.754, 2.477, 18.001], [8.757, 3.014, 23.271], [8.891, 9.25, 19.609], [8.901, 7.957, 18.035], [8.777, 5.361, 18.078], [7.002, 1.302, 18.362], [5.175, 0.203, 18.2], [1.757, 3.013, 23.268], [7.016, 9.56, 23.644], [10.205, 6.797, 16.135], [10.462, 2.883, 19.68], [3.512, 7.121, 23.69], [5.213, 2.786, 17.782], [1.583, 5.341, 18.051], [5.259, 4.154, 19.537], [5.459, 3.975, 16.067], [2.131, 9.24, 16.016], [0.009, 1.866, 23.692], [3.51, 5.678, 22.165], [8.762, 6.791, 21.88], [3.504, 1.449, 18.434], [1.727, 4.011, 19.532], [8.759, 1.544, 21.878], [1.816, 9.219, 19.484], [1.599, 7.962, 17.744], [3.515, 9.563, 23.642], [0.014, 7.118, 23.695], [10.472, 5.379, 20.044], [8.681, 4.009, 19.593], [5.268, 9.511, 21.685], [5.26, 1.54, 21.881], [6.814, 8.141, 19.419], [8.764, 8.264, 23.268], [7.01, 5.676, 22.169], [0.114, 8.078, 19.807], [0.169, 10.33, 15.963], [3.51, 0.427, 22.164], [7.0, 4.309, 23.645], [1.766, 9.512, 21.681], [0.09, 0.14, 19.864], [5.257, 3.015, 23.27], [7.079, 0.128, 20.036], [8.594, 2.561, 18.121], [5.221, 9.331, 19.65], [8.751, 4.263, 21.687], [7.014, 7.117, 23.696], [1.757, 4.262, 21.685], [7.218, 6.659, 18.087], [0.002, 4.309, 23.641], [3.506, 4.312, 23.642], [2.16, 10.441, 17.871], [5.328, 2.101, 15.342], [1.317, 8.108, 14.633], [1.786, 1.774, 12.694], [8.766, 9.119, 16.158], [3.437, 0.177, 20.079], [6.982, 5.423, 20.016], [5.68, 8.408, 14.793], [9.778, 3.338, 13.827], [0.692, 1.435, 14.666], [3.379, 6.582, 17.799], [7.081, 0.386, 16.401], [10.36, 1.535, 18.097], [8.166, 10.242, 12.593], [3.535, 4.813, 16.476], [2.065, 2.934, 15.076], [7.451, 3.837, 15.526], [10.464, 4.85, 12.227], [7.882, 9.123, 14.261], [3.778, 1.791, 13.759], [4.171, 4.093, 14.288], [5.531, 10.474, 14.166]]}, "structure_after_r2SCAN": {"cell_angstrom": [10.5, 10.5, 29.0], "elements": "O Si O O Si O O O Si O O O Si Si O O Si O O Si Si Si O O O O O O O Si Si O O Si O Si Si O Si O O O O O O O Si O O Si O Si O Si O Si O O O Si O O O Si O O Si Si O O O O O O Hf O O Hf O Hf O Hf O O Hf O O O O O O Hf O O Hf Hf O O Hf O Hf O O O O O O Hf Hf Hf O Hf O Hf Hf O Hf O O O O Hf O O O Hf Hf O O Hf O O O Hf O O Hf O O O Hf O O O O O O Lu O O Lu O Zr Lu O Zr Lu O O O Lu O Lu O O", "tags": "111010011110011110000000011011011100110100001000111110100110100100001011222122221211212122112121111122112111112221121122112212211222121112221221111111111111111111111", "positions_angstrom": [[1.201, 10.009, 11.243], [0.588, 6.804, 14.539], [5.997, 6.162, 9.173], [5.727, 4.44, 7.392], [2.804, 4.581, 14.811], [9.86, 3.636, 5.992], [4.069, 10.345, 7.731], [5.495, 7.894, 12.723], [0.829, 0.974, 11.774], [6.843, 3.786, 9.702], [3.921, 8.43, 16.036], [3.89, 1.062, 5.388], [5.192, 7.603, 6.176], [5.899, 1.164, 10.966], [0.849, 6.062, 10.573], [3.173, 5.934, 9.347], [1.692, 6.674, 9.394], [2.062, 2.992, 5.741], [9.553, 6.292, 6.15], [6.739, 4.906, 8.55], [4.602, 10.347, 6.186], [10.162, 10.208, 6.618], [0.714, 2.523, 7.928], [4.682, 3.587, 5.304], [3.867, 2.398, 7.647], [9.996, 6.617, 13.381], [7.743, 1.813, 14.105], [0.279, 1.008, 5.821], [8.836, 2.18, 9.053], [8.759, 8.899, 9.291], [3.622, 2.554, 6.027], [2.073, 8.323, 9.525], [4.844, 1.901, 11.844], [5.039, 8.742, 11.476], [6.201, 0.14, 6.353], [4.479, 6.776, 9.02], [2.535, 9.641, 10.422], [0.432, 1.725, 10.403], [4.22, 1.172, 8.673], [3.05, 0.577, 9.72], [7.399, 4.626, 5.416], [4.439, 8.884, 5.478], [8.222, 4.952, 7.863], [5.248, 6.187, 5.382], [5.63, 1.333, 9.371], [1.017, 6.368, 7.858], [5.783, 4.693, 5.8], [9.318, 7.638, 8.486], [9.722, 2.304, 15.905], [8.673, 3.066, 14.843], [4.797, 8.022, 10.042], [6.456, 1.17, 14.933], [10.147, 0.749, 12.879], [8.778, 4.847, 6.317], [6.124, 10.043, 11.292], [7.301, 9.563, 6.856], [8.658, 9.953, 6.077], [5.624, 5.653, 17.614], [3.575, 9.419, 11.654], [10.303, 7.266, 7.242], [7.452, 1.707, 11.189], [10.142, 0.188, 8.172], [4.367, 7.405, 7.547], [8.118, 2.982, 10.298], [7.586, 9.566, 8.458], [0.325, 8.695, 6.588], [10.347, 1.604, 8.94], [0.586, 2.57, 6.313], [9.064, 3.927, 11.108], [6.732, 8.081, 6.453], [8.933, 9.233, 10.774], [1.705, 5.56, 14.114], [8.825, 9.778, 21.542], [5.326, 7.055, 21.741], [1.827, 8.53, 23.127], [2.545, 0.554, 14.823], [3.568, 2.134, 23.551], [0.072, 0.693, 22.021], [5.319, 4.526, 21.544], [0.073, 5.942, 22.028], [3.732, 8.434, 19.198], [5.328, 8.529, 23.131], [3.617, 3.137, 19.682], [3.645, 5.673, 19.784], [7.074, 0.691, 22.028], [6.908, 7.842, 16.275], [7.072, 2.131, 23.556], [6.88, 3.125, 19.639], [0.076, 9.825, 23.494], [1.824, 7.055, 21.739], [8.836, 0.294, 17.981], [0.105, 6.805, 18.071], [1.822, 1.806, 21.735], [1.797, 2.755, 17.911], [8.82, 3.278, 23.132], [8.953, 9.459, 19.469], [9.002, 8.188, 17.83], [8.824, 5.601, 17.943], [7.065, 1.578, 18.259], [5.233, 0.492, 18.077], [1.82, 3.277, 23.128], [7.079, 9.825, 23.504], [10.491, 6.662, 16.028], [10.526, 3.137, 19.625], [3.575, 7.385, 23.551], [5.202, 3.091, 17.637], [1.73, 5.582, 17.966], [5.302, 4.43, 19.398], [5.469, 4.203, 15.908], [2.121, 9.404, 15.877], [0.072, 2.13, 23.552], [3.574, 5.942, 22.026], [8.825, 7.056, 21.74], [3.543, 1.707, 18.299], [1.804, 4.258, 19.429], [8.823, 1.808, 21.738], [1.877, 9.462, 19.343], [1.648, 8.209, 17.609], [3.578, 9.827, 23.502], [0.077, 7.383, 23.555], [10.528, 5.629, 19.893], [8.741, 4.277, 19.468], [5.331, 9.776, 21.546], [5.324, 1.804, 21.742], [6.912, 8.431, 19.261], [8.827, 8.529, 23.128], [7.073, 5.941, 22.029], [0.171, 8.336, 19.665], [0.185, 10.425, 15.753], [3.573, 0.692, 22.025], [7.063, 4.573, 23.505], [1.83, 9.776, 21.541], [0.149, 0.398, 19.758], [5.32, 3.279, 23.13], [7.127, 0.401, 19.91], [8.68, 2.811, 18.048], [5.287, 9.607, 19.513], [8.814, 4.528, 21.547], [7.077, 7.381, 23.556], [1.82, 4.526, 21.545], [7.281, 6.902, 17.958], [0.065, 4.573, 23.501], [3.569, 4.576, 23.502], [2.142, 10.72, 17.747], [5.351, 2.309, 15.262], [1.438, 8.177, 14.503], [1.822, 1.907, 12.624], [8.705, 9.505, 16.086], [3.493, 0.432, 19.935], [7.037, 5.695, 19.869], [5.701, 8.612, 14.696], [9.82, 3.488, 13.791], [0.725, 1.621, 14.596], [3.472, 6.836, 17.642], [7.108, 0.62, 16.293], [10.446, 1.782, 18.096], [8.218, 10.383, 12.499], [3.582, 5.216, 16.106], [2.108, 3.129, 15.021], [7.475, 4.022, 15.439], [10.473, 4.987, 12.227], [7.819, 9.361, 14.188], [3.824, 1.915, 13.657], [4.206, 4.172, 14.045], [5.499, 10.692, 14.082]]}, "run_times": ["melt and quench of 2 cells with the learned potential PET-MAD, 64 runs (165 atoms): 2,137 to 4,841 s each on 4 vCPUs (AMD EPYC, Intel Xeon).", "r²SCAN relaxation, 127 runs (165 atoms): 140 to 736 s each on 16 vCPUs (AMD EPYC, Intel Xeon).", "HSE06 single point, 4 runs (165 atoms): 404 to 910 s each on 16 vCPUs (AMD EPYC, Intel Xeon)."]}